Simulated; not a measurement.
{"formula": "K2(H2O2)(C2O4)", "space_group": "C2/c", "property": "relaxed structure and formation energy", "method": {"name": "r²SCAN", "program": "dft", "known_error": "On oxides and halides in our tests, it missed measured formation enthalpies by 0.07 eV per atom and volumes by 1% on average. Its competing phases and elements may have used any of our builds. Put on one zero, their energies agreed within 0.13 meV per atom in nine of ten, but about one magnetic run in fifty ended in another state."}, "notes": ["A learned potential took the relaxation's first steps, and DFT finished it. No distortion of lower symmetry was looked for, except any that an order of spins or orbitals brings, so the crystal may be unstable against one.", "The hull is built from a list of measured and predicted phases of these elements, in the same method. Most of those were relaxed by a learned potential and then loosely by DFT, which in a few left the potential's cell as it was.", "A label such as O1 counts that element's sites, in the structure's order.", "The formation energy is relative to bcc K, H₂ molecules, graphite and O₂ molecules.", "A real form can lie above another if it is made at high pressure or temperature. DFT can also misrank two forms, as r²SCAN puts rutile above anatase, and hcp Co above bcc.", "The gap in r²SCAN is typically 20 to 30% too narrow, by our tests."], "caution": "Some of these results are doubtful; see the notes after them.", "structure": {"cell": {"a": 8.812, "b": 6.547, "c": 10.816, "beta": 107.67}, "sites": [["K", "8f", 0.1392, 0.1559, 0.136], ["H", "8f", 0.0156, 0.4054, 0.6452], ["C", "8f", 0.2251, 0.3177, 0.5505], ["O", "8f", 0.0471, 0.4946, 0.318], ["O", "8f", 0.1097, 0.2509, 0.5855], ["O", "8f", 0.1987, 0.0221, 0.4101]], "relaxed_in": "r²SCAN", "before_relaxation": {"source": "a calculated one from the Materials Project", "space_group": "C2/c", "cell": {"a": 8.997, "b": 6.635, "c": 11.05, "beta": 107.74}, "sites": [["K", "8f", 0.14, 0.1577, 0.1364], ["H", "8f", 0.0172, 0.4021, 0.6457], ["C", "8f", 0.2264, 0.3176, 0.5504], ["O", "8f", 0.0459, 0.4991, 0.3176], ["O", "8f", 0.112, 0.252, 0.5853], ["O", "8f", 0.1972, 0.0238, 0.4101]]}}, "values": {"formation_energy_eV_per_atom": -1.312, "energy_above_hull_meV_per_atom": 317, "cohesive_energy_eV_per_atom": 4.53, "band_gap_eV": 4.02, "gap_is_direct": false, "least_direct_gap_eV": 4.03, "density_g_per_cm3": 2.24, "volume_Å3_per_atom": 12.39, "magnetic_order": "none", "dimensions_of_bonding": 3, "is_polar": false, "nearest_neighbours_Å": {"H–O": 1.01, "C–O": 1.25, "K–O": 2.72}, "neighbours": {"K": "10 O at 2.72 to 3.23 Å [1 more O at 3.69 Å]", "H": "1 O at 1.01 Å, facing 1 O at 1.57 Å (O–H···O 179°)", "C": "2 O at 1.25 and 1.27 Å (126° apart) and 1 C at 1.57 Å", "O1": "1 H at 1.01 Å, 1 O at 1.45 Å and 3 K (1 at 2.86, 1 at 2.89 and 1 at 3.23 Å)", "O2": "1 C at 1.27 Å and 3 K (1 at 2.72, 1 at 2.78 and 1 at 3.21 Å)", "O3": "1 C at 1.25 Å and 4 K at 2.89 to 3.00 Å"}, "shortest_distances_of_other_pairs_Å": {"K–C": 3.24, "K–K": 3.8}, "lowest_mixture_of_other_formulas": [{"formula": "K2C2O5", "space_group": "P2_1", "share_of_atoms": 0.75, "formation_energy_eV_per_atom": -1.768, "structure_is_from": "our own calculations"}, {"formula": "H2O", "space_group": "Cmc2_1", "share_of_atoms": 0.25, "formation_energy_eV_per_atom": -1.045, "structure_is_from": "the Materials Project"}], "energy_above_that_mixture_meV_per_atom": 275}, "notes_on_the_results": {"notes": ["The crystal lies 317 meV per atom above another structure of this formula, a measured one (COD 9010243) in space group P2_1/c. That structure has a formation energy of −1.629 eV per atom and 12.6 Å³ per atom, and is listed with 24 atoms in its primitive cell. On its own mesh of k-points, that structure's gap is 5.8 eV in r²SCAN.", "The relaxed crystal is itself among the listed phases, one from the Materials Project, and the Materials Project or the COD lists a sample in its space group.", "No moments survive from a start with parallel spins.", "The band gap is indirect, from Γ to a point near k = (0.14, 0.03, 0.25). At their nearest, the two edges' k-points lie 0.21 Å⁻¹ apart. The least direct gap lies at Γ. Here k is in the reciprocal axes of the conventional cell."]}, "run_times": {"relaxation_and_ground_state": ["The learned potential PET-MAD, first guess at the structure, which DFT may not use (24 atoms): 13 s on 4 vCPUs (Intel Xeon).", "r²SCAN single point (24 atoms, 36 k-points, spin-polarised): 19 s on 4 vCPUs (Intel Xeon).", "r²SCAN single point (24 atoms, 147 k-points): 11 s on 16 vCPUs (Intel Xeon).", "r²SCAN relaxation (24 atoms, 36 k-points, 7 steps): 8 s on 16 vCPUs (Intel Xeon).", "r²SCAN single point with band energies, 2 runs (24 atoms, 36 k-points): 6 s (bands at 32 k-points) and 8 s (bands at 78 k-points) on 16 vCPUs (Intel Xeon).", "r²SCAN single point with band energies (24 atoms, 36 k-points, bands at 15 k-points): 22 s on 4 vCPUs (Intel Xeon).", "Together these used 12 vCPU-minutes."]}}